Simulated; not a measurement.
{"formula": "La2Ge", "space_group": "P-62m", "property": "orbital make-up of the electronic states", "method": {"name": "r²SCAN, with Löwdin's projections of the states", "program": "our DFT code", "known_error": "In our tests on 61 crystals, our DFT code and VASP agreed within 0.05 eV on a centre and 1 point on a share nine times in ten, but another choice of orbitals often changes a share by 10 to 60% of itself, and typically moves a centre by 0.1 eV, or by 0.3 for an early metal's d and 0.7 for a metal's p."}, "notes": ["Our DFT code projects the states on free atoms' orbitals, made orthogonal by Löwdin's method, and our own script averages over energy, so counts and shares are approximate.", "A shell's centre is the mean energy of the middle 80% of its filled states, over all its element's atoms, and its marks are the means around their 10% and 90% points. Its count includes its share of the bonds, so a formally empty shell has one too.", "Energies are from the Fermi level, and states are counted down to −12 eV, or −17 for La 5d, Ge 4s and Ge 4p. A shell may have gaps between its marks, so its centre is a mean and needn't be a level. Weight in a distant band can pull a mark far out, and the centre too.", "Densities of states are of both spins, and are converged to about 5%, except beside narrow peaks and in dips. Those at the Fermi level are averaged over about 0.1 eV, so beside a steep edge they take in its tail.", "The rest of the states lies in shells that aren't named, such as most elements' outer s, or in no orbital, as between the atoms. Most metals' empty p shells aren't projected on, so their neighbours' counts and shares take in part of that weight.", "The d shell of La is wide enough to take in part of the neighbours' states, so its weight in the filled states and at the Fermi level can be too high.", "The f shell of La is empty in the free atom, so its count is mixed in from other states, and its weight in the filled states and at the Fermi level depends much on the projection.", "The remaining notes are on the crystal's structure and ground state.", "r²SCAN can give a metal moments that are too large, or that the real one lacks, and can choose the wrong order."], "values": {"filled_shells": {"La 5d": {"electrons_per_atom": 2.1, "centre_eV": -1.49, "lower_mark_eV": -4.9, "upper_mark_eV": -0.3}, "La 4f": {"electrons_per_atom": 0.1, "centre_eV": -1.08, "lower_mark_eV": -3.1, "upper_mark_eV": -0.1}, "Ge 4s": {"electrons_per_atom": 1.4, "centre_eV": -7.82, "lower_mark_eV": -8.1, "upper_mark_eV": -7.4}, "Ge 4p": {"electrons_per_atom": 3.0, "centre_eV": -1.7, "lower_mark_eV": -2.6, "upper_mark_eV": -0.8}}, "states_at_the_fermi_level_per_eV_per_atom": 0.7, "mean_states_per_eV_per_atom_in_ranges_from_the_fermi_level": {"−1.5 to 0 eV": 0.86, "−0.3 to 0 eV": 0.77, "0 to 0.3 eV": 0.67, "0 to 1.5 eV": 1.08}, "shares_at_the_fermi_level_percent": {"La 5d": 65, "Ge 4p": 16, "La 4f": 9, "Ge 4s": 1, "the rest": 9}, "states_at_the_fermi_level_per_eV_per_atom_of_its_element": {"La 5d": 0.68, "La 4f": 0.097, "Ge 4s": 0.021, "Ge 4p": 0.32}}, "structure": {"cell": {"a": 8.391, "c": 4.546}, "sites": [["La", "3f", 0.41, 0, 0], ["La", "3g", 0.741, 0, 0.5], ["Ge", "1a", 0, 0, 0], ["Ge", "2d", "1/3", "2/3", 0.5]], "relaxed_in": "r²SCAN", "starting_structure": "a calculated one from the Open Quantum Materials Database"}, "ground_state": {"method": "r²SCAN", "program": "our DFT code", "energy_above_hull_meV_per_atom": 24, "magnetic_order": "ferromagnetic"}, "notes_on_the_results": {"notes": ["Within 1.5 eV of the Fermi level the density of states, per eV and atom and averaged over about 0.1 eV, is highest (1.81) at the upper end of that range. Within 1.5 eV of the Fermi level it is lowest (0.60) at −0.90 eV."]}, "run_times": {"this_property": ["Our DFT code, r²SCAN single point with density of states (9 atoms, 200 k-points, 1,215-point k-mesh for the density of states, spin-polarised): 82 s on 16 vCPUs (AMD EPYC)."]}}